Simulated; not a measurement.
{"formula": "BaY2O4", "space_group": "Cmcm", "property": "large polarons", "method": {"name": "r²SCAN, by Fröhlich's model and Feynman's solution of it, from the band masses, the Born charges and the vibrations at Γ", "program": "dft", "known_error": "In our tests on six simple semiconductors and halides, the electrons' coupling lay within 20% of the value that follows from measurements in five (listed by Devreese, arXiv:cond-mat/0004497) and was half of it in CuCl (whose measured phonon we took from memory), and holes, edges of d or f bands and compounds of Pb, Bi or Po weren't tested."}, "notes": ["Masses are in electron masses, at the polar phonons' energy from each band edge, and α is the Fröhlich coupling. The model leaves out short-range forces, which can trap a carrier whatever its α.", "Here k is in the reciprocal vectors of the cell that is given.", "The remaining notes are on the crystal's structure and ground state.", "The gap in r²SCAN is typically 20 to 30% too narrow, by our tests."], "caution": "Some of these results are doubtful; see the notes after them.", "structure": {"cell": {"a": 3.429, "b": 11.31, "c": 11.411}, "sites": [["Ba", "4c", 0, 0.1124, 0.25], ["Y", "8f", 0, 0.3656, 0.0708], ["O", "4a", 0, 0, 0], ["O", "4c", 0, 0.44, 0.25], ["O", "8f", 0, 0.261, 0.6022]], "relaxed_in": "r²SCAN", "starting_structure": "a calculated one from the Alexandria database"}, "values": {"electron_frohlich_coupling": 2.32, "electron_polaron_binding_meV": 153, "electron_polaron_mass_m_e": 1.0, "hole_frohlich_coupling": null, "hole_polaron_binding_meV": null, "hole_polaron_mass_m_e": null, "mean_longitudinal_polar_phonon_meV": 64}, "ground_state": {"method": "r²SCAN", "program": "dft", "energy_above_hull_meV_per_atom": 44, "magnetic_order": "none"}, "notes_on_the_results": {"notes": ["ε∞ is 3.98 and ε₀ is 18.6, and 1/ε∞ − 1/ε₀, as a mean over directions, is 0.197. The longitudinal polar modes that screen most lie at about 69 meV.", "Electrons, at the zone-boundary point k = (0, 1, 0): the conductivity mass is 0.61, and α uses ⟨√m⟩² = 0.64. Summed over the polar modes, α is 2.32, and with a mean phonon of 64 meV the length √(ħ/2mω) is 9.6 Å. The polaron is bound by 153 meV, and its mass is 1.0.", "Holes, at the zone-boundary point k = (0, 1, 0.5): the conductivity mass is 2.7, and α uses ⟨√m⟩² = 3.8, over 2 bands. Summed over the polar modes, α is 5.63, and with a mean phonon of 64 meV the length √(ħ/2mω) is 4.0 Å. The polaron is bound by 397 meV, and its mass is 19. The bands' mixing, which is left out, would make the polaron heavier. By direction and band, the masses run from about 2.1 to 10 or more, so one mass stands for them only roughly. The polaron's binding and mass are unsure, since so strongly coupled a carrier may well trap itself and hop, which a large polaron's model doesn't describe. None of these numbers for the holes counts as a value, since in r²SCAN another valley at a point near k = (0.24, 0, 0.4), or a flat stretch of the band, lies within 0.05 eV of their edge, and the model leaves that out.", "The remaining notes are on the crystal's structure and ground state.", "The crystal lies 44 meV per atom above another structure of this formula, one from the Materials Project in space group Pnma."]}, "run_times": {"this_property": ["r²SCAN DFPT Γ-point phonons, permittivity and Born charges with their ground state (14 atoms, 48 k-points, further k-points of its own for the field's response): 17 s on 16 vCPUs (AMD EPYC).", "r²SCAN single point with band energies, 4 runs (14 atoms, 48 k-points): from 19 s (bands at 23 k-points) to 33 s (bands at 56 k-points) on 4 vCPUs (Intel Xeon), summing to 1.8 min.", "Together these used 12 vCPU-minutes."]}}